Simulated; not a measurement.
{"formula": "Er2Ge2O7", "space_group": "P4_12_12", "property": "point defect", "of": {"defect": "N on O's site", "site": ["O", "8b", 0.0645, 0.6623, 0.179]}, "method": {"name": "r²SCAN supercell at one k-point, searched from several starting structures in PBEsol, relaxed in VASP, given its energies by single points in our DFT code, corrected for its size, and set against HSE06's band edges", "program": "VASP 6.6.1 for the supercells' structures, with our DFT code for their energies, our DFT code for the band edges and the permittivity, and pydefect 0.10.1 for the correction", "known_error": "Twenty-four acceptors' levels were 0.26 eV from measured ones on average, and mostly too deep; formation energies were 0.5 eV off for Schottky and Frenkel pairs, nearly all in halides, and a like calculation of neutral oxygen vacancies was 0.8 eV off. All those tests but the oxygen vacancies' had VASP's energies for the supercells, and not our DFT code's. The cells weren't relaxed again in our DFT code, which would usually change the energies only slightly. A capture's relaxation and emission peak are more sensitive to that."}, "notes": ["Aligned by the mean electrostatic potential, HSE06's valence-band top lies 0.79 eV below r²SCAN's, and its conduction-band bottom 0.34 eV above r²SCAN's, whose gap is 4.65 eV with the supercell's settings. The 4f electrons of Er are held in the core, so any band edge, level or trapping that they would bring is left out. Unless it is said below, a deep level stays put while those edges move, so its depth changes by that edge's shift.", "The remaining notes are on the crystal's structure and ground state.", "A real form can lie above another if it is made at high pressure or temperature. DFT can also misrank two forms, as r²SCAN puts rutile above anatase, and hcp Co above bcc.", "Er is calculated as trivalent, with its 4f electrons held in the core, so their moment and levels are left out. Its PAW file is pslibrary's, regenerated with an added f projector that was set by agreement with VASP.", "The gap in r²SCAN is usually too narrow, but the 4f levels that are left out, above all Pr's and Tb's, can really lie inside a wide gap, and make the real one narrower still."], "caution": "Some of these results are doubtful; see the notes after them.", "structure": {"cell": {"a": 6.754, "c": 12.304}, "sites": [["Er", "8b", 0.1265, 0.3546, 0.1145], ["Ge", "8b", 0.1005, 0.151, 0.6315], ["O", "4a", 0.8041, 0.8041, 0], ["O", "8b", 0.0342, 0.0778, 0.872], ["O", "8b", 0.0645, 0.6623, 0.179], ["O", "8b", 0.1432, 0.3192, 0.2942]], "relaxed_in": "r²SCAN", "starting_structure": "a measured one from the Crystallography Open Database"}, "values": {"host_band_gap_eV": 5.77, "stable_charges": null, "transition_levels": [{"charges": "+3/+2", "above_valence_band_eV": null, "below_conduction_band_eV": null}, {"charges": "+2/+1", "above_valence_band_eV": null, "below_conduction_band_eV": null}, {"charges": "+1/0", "above_valence_band_eV": null, "below_conduction_band_eV": null}, {"charges": "0/-1", "above_valence_band_eV": 2.51, "below_conduction_band_eV": 3.26}], "formation_energy_with_fermi_level_at_valence_band_top_eV": {"+3": null, "+2": null, "+1": null, "0": 3.41, "-1": 5.93}, "formation_energy_with_fermi_level_in_mid_gap_eV": 3.04, "growth_for_these_energies": {"favours_the_defect": "most", "chemical_potentials_from_elements_at_0_K_eV": {"N": -1.03, "O": -2.95}, "in_equilibrium_with": ["elemental Ge", "N₂ gas at 1000 K and 1 bar", "solid Er₂GeO₅ (structure by analogy)"]}, "unpaired_electrons": {"+3": null, "+2": null, "+1": 0, "0": 1, "-1": 0}, "capture_of_a_carrier": {"charge_before": 0, "captures": "electron", "zero_phonon_line_eV": 3.26, "relaxation_energy_eV": 1.29, "mean_phonon_energy_meV": 53, "huang_rhys_factor": null, "classical_barrier_to_nonradiative_capture_eV": null, "emission_peak_if_radiative_eV": 1.97, "emission_width_at_300_K_eV": 0.7}}, "ground_state": {"method": "r²SCAN", "program": "our DFT code", "energy_above_hull_meV_per_atom": 16, "magnetic_order_without_4f_moments": "none"}, "notes_on_the_results": {"notes": ["Charges from +3 to −1 were calculated, in a supercell of 88 atoms whose images lie 9.6 Å apart. There, at one mean-value k-point, away from Γ, VASP relaxed 18 defect structures with PBEsol, and then, with r²SCAN, the best at each charge that the defect held. A relaxation stops, often at its first step in the second functional, once it is predicted to gain under 4 meV more in the first or 8 meV in the second, and that gain is counted. One that runs out of steps may have up to 50 meV left. The size correction (after Kumagai and Oba) uses a static permittivity of 10.1 to 11.7 by axis. Of three sites it is on the one that is lowest at a charge of −1, by 0.22 and 0.38 eV in PBEsol. Its other charges were started only there, and on another site its levels may differ. Of the four sites that O has, only three were calculated.", "The formation energies and levels are from single points in our DFT code with r²SCAN, at the same k-point, on the structures that VASP relaxed: the perfect cell's and the defect's at charges of +3, +2, +1, 0 and −1. The elements' energies are our DFT code's too, as the chemical potentials are. The structures, the spins, the orbitals that decide which states count and the relaxation that follows a capture are VASP's. So are r²SCAN's own gap and band edges above, and the energy by which the perfect crystal traps a carrier, which therefore compares only roughly with the energies here. Our DFT code holds the 4f electrons of Er in the core too, with an f projector that was set by agreement with VASP.", "At a charge of −1, it has 1 Ge at 1.77 Å and 3 Er at 2.20 to 2.41 Å, where O had 1 Ge at 1.78 Å and 3 Er at 2.26 to 2.52 Å. At a charge of 0, with one unpaired electron and 69% of the atoms' spin on one N, it has 1 Ge at 1.82 Å and 3 Er at 2.33 to 2.62 Å, where O had 1 Ge at 1.78 Å and 3 Er at 2.26 to 2.52 Å. At a charge of +2, with one unpaired electron and 92% of the atoms' spin on one N and one O, it has 1 O at 1.33 Å, 1 Ge at 1.86 Å and 1 Er at 2.36 Å, where O had 1 Ge at 1.78 Å and 3 Er at 2.26 to 2.52 Å (of which 2 Er are now 2.99 to 3.11 Å away), and lies 1.0 Å off the site, and one Ge atom has moved 1.0 Å off its site. At a charge of +3, it has 2 O at 1.37 to 1.56 Å, 1 Ge at 1.95 Å and 1 Er at 2.63 Å, where O had 1 Ge at 1.78 Å and 3 Er at 2.26 to 2.52 Å (of which 2 Er are now 2.75 to 3.64 Å away), and lies 1.2 Å off the site, and 2 O atoms have moved 0.8 to 1.0 Å towards the defect's site.", "At a charge of 0 the defect can capture an electron from the conduction-band bottom, which frees 3.26 eV. The atoms then move, by 3.2 amu^½ Å in mass-weighted distance, and give 1.29 eV to phonons, so the emission peaks at 1.97 eV. Of that relaxation, 0.36 eV is the correction for the cell's size, mostly for the ions' polarisation beyond it. The motion and its forces are only those within the cell. By the forces that set off that motion, the phonons' mean energy is 53 meV. That makes the band 0.62 eV wide at half its height in the cold, and 0.70 eV at 300 K. The classical barrier to capture and the Huang–Rhys factor are too sensitive to the small forces that were left on the initial structure to be given. Any error in HSE06's gap passes into these energies. Stiff modes rule the phonons' mean energy, so a Huang–Rhys factor made from it would be a lower bound. The electron is taken from its band's edge, though by this method it first traps itself in this crystal, by perhaps 0.24 eV, which would lower the zero-phonon line by as much. In our tests in GaN, this method's emission peaks were 0.15 to 0.9 eV too low.", "The closed shell at a charge of +1 came out unstable beside a stable open one, from whose structure it wasn't started. So a lower form or spin of it may have been missed, and its energy and levels aren't settled.", "These numbers aren't settled, and are only for information. With the Fermi level at the valence-band top, the formation energy came out at 2.40 eV at a charge of +1.", "N₂ and O₂ are taken as no richer than at 1000 K and 1 bar, and all else is at 0 K. With the Fermi level near enough to the valence-band top its energy is below zero, so it would form until it had pushed the Fermi level back.", "The size correction reaches 1.5 eV, so the energy at a charge of +3 is less sure. By this method, the last hole at a charge of +3 is bound hardly more deeply, if at all, than one that traps itself in the perfect crystal, which gains 0.91 eV with its self-interaction avoided. So it may belong or pass to the host, and that charge may not be stable. Its structure at a charge of +1 isn't described here, and may differ by bonds that are broken or made. Only the nearest neighbours are listed, so longer bonds may be left out. HSE06 often makes so wide a gap too narrow, by a few tenths of an eV or, in the widest, by over 2 eV, so levels may lie further from one edge or both than is given, and one just inside the true gap may be missed. The edges' error also passes into the formation energies of charged states, and of those with a shallow or localised carrier.", "With two or more holes, this defect may have a lower structure than the search found, since the atoms around it can then bond or move in more ways than were tried. So the values that this is likeliest to change aren't given, and the others are for the structures that were found.", "The remaining notes are on the crystal's structure and ground state.", "The crystal lies 16 meV per atom above another structure of this formula, one built by analogy with a form of Ho₂Ge₂O₇, in space group Fd-3m."]}, "run_times": {"this_property": ["Our DFT code, r²SCAN single point (44 atoms, 16 k-points): 27 s on 4 vCPUs (Intel Xeon).", "Our DFT code, HSE06 single point (44 atoms, 8 k-points): 1.7 min on 16 vCPUs (Intel Xeon).", "Our DFT code, r²SCAN single point with band energies (44 atoms, 75 k-points, bands at 4 k-points): 20 s on 16 vCPUs (Intel Xeon).", "Our DFT code, r²SCAN DFPT Γ-point phonons, permittivity and Born charges with their ground state (44 atoms, 16 k-points, 72-point k-mesh for the field's response in a reduced basis): 38 min on 16 vCPUs (Intel Xeon).", "pydefect, finite-size charge corrections, 21 runs: 2 to 3 s each on 4 vCPUs (AMD EPYC), summing to 52 s.", "Our DFT code, r²SCAN single point, 6 runs (88 atoms, 1 k-point): from 11 s to 63 s (spin-polarised) on 16 vCPUs (Intel Xeon), summing to 2.4 min.", "Its runs, timed or not, include those on the perfect crystal, and any on an element, but not those behind its hull of competing phases."]}}